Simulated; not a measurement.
{"material": "amorphous C₆₅Si₃₅ at 2.462 g/cm³", "nominal_atomic_percent": {"C": 65.0, "Si": 35.0}, "how_its_cells_were_made": "Learned potentials (NEPs) cooled 6 melts of about 100 atoms (starting temperature 3700 to 4200 K) at 8.1 to 140 K/ps, at the stated density. Of several coolings of each, the amorphous one of lowest energy was annealed by the learned potential PET-MAD. The amorphous ones were 2 from NEP89 and 1 from the NEP fitted to PBEsol. VASP, in r²SCAN+rVV10 without spin, then relaxed each glass's atoms at 0 K. Springs hindered gas molecules from forming while it was hot. The density is an input. So fast a quench leaves far more dangling bonds than a real film has, and the composition may really crystallise or unmix.", "cells": 3, "density": {"method": "It's an input.", "g_per_cm3": 2.46}, "pressure": {"method": "The static pressure at that density, in r²SCAN+rVV10 by our DFT code.", "known_error": "It was within 1.5 GPa of VASP's in 19 films. It depends on the quench, and isn't a prediction of a deposited film's stress.", "gpa": -3.9}, "thermal_conductivity": {"method": "Calculated by the harmonic theory of Allen and Feldman, in r²SCAN+rVV10 without spin, by our plane-wave PAW DFT code. That relaxed each cell's atoms again at its volume, to 0.003 eV/Å, and found its force constants by perturbation theory, at 500 eV and the k-point (¼, ¼, ¼). They were interpolated to 4×4×4 wavevectors. The long-ranged forces of the Born charges are left out in every cell, where the filled and empty levels at that k-point, which may be a defect's, lie within 0.5 eV, and the levels there are smeared by 0.05 eV. A mode's diffusivity sums its couplings to the others by the heat flux, and we gave that sum's delta function a Gaussian's standard deviation of 1.8 to 1.9 meV, which is four spacings of the lower half of the modes. The modes have Bose–Einstein statistics, and the structure is frozen at every temperature. Anharmonicity, the long free paths of sound waves, any electrons' heat and a film's interfaces are left out.", "known_error": "It failed its check, and can read far too low. For 17 films of silicon nitride, silicon and carbon at room temperature, it gave a median 0.7 of the measured value, and 0.4 to 1.0 for eight in ten. It told them apart no better than one constant does. Hydrogenated silicon came out at a third of the measured value, and a bulk diamond-like carbon at under a tenth. Three carbon films read 0.8 to 1.5 at room temperature, and 0.4 to 0.9 at 100 K.", "numerical_tests": "In tests on ten networks' cells, more k-points moved the value at 300 K by 1% or less, and the Born charges' forces by up to 3%. Twice the atoms raised silicon's by 11%. VASP's force constants, with our own sum, agreed within about 1% in one cell.", "cautions": ["Some of these results are doubtful; see the notes after them."], "at_300_k_w_per_m_k": 1.04, "its_standard_error_over_the_cells": 0.01, "by_cell_at_300_k_w_per_m_k": {"1": 1.04, "2": 1.01, "3": 1.06}, "thermal_diffusivity_at_300_k_mm2_per_s": 0.545, "by_temperature_w_per_m_k": {"100 K": 0.429, "150 K": 0.669, "200 K": 0.839, "250 K": 0.955, "300 K": 1.04, "400 K": 1.13, "500 K": 1.19, "600 K": 1.22}, "notes_on_the_results": {"cautions": ["In every cell, halving or doubling the Gaussian changes the value at 100 K by 15 to 19%."]}}, "minimum_thermal_conductivity": {"method": "Cahill and Pohl's formula, for comparison, with the speeds of sound from Voigt's averages of VASP's r²SCAN+rVV10 elastic constants. For those a learned potential proposed how the ions follow a strain.", "known_error": "For 17 films, the value at 300 K was a median 0.75 of the measured one, and 0.55 to 1.5 for eight in ten. It told them apart no better than one constant does.", "longitudinal_and_transverse_speeds_km_per_s": [9.83, 5.91], "at_300_k_w_per_m_k": 1.5, "at_high_temperature_w_per_m_k": 2.3}, "thermodynamics": {"method": "Our harmonic sums over the same r²SCAN+rVV10 modes of our DFT code, at constant volume.", "known_error": "They weren't checked against measurements. They leave out anharmonicity, expansion, the glass transition and the configurational entropy.", "heat_capacity_j_per_g_k": {"100 K": 0.181, "150 K": 0.352, "200 K": 0.513, "250 K": 0.654, "300 K": 0.772, "400 K": 0.949, "500 K": 1.07, "600 K": 1.15}, "vibrational_entropy_at_300_k_j_per_k_and_mole_of_atoms": 10.0, "zero_point_energy_mev_per_atom": 115.0}, "vibrations": {"method": "Our sums over the same harmonic r²SCAN+rVV10 modes and Allen–Feldman diffusivities of our DFT code, with the cells pooled. A participation ratio is 1 where all atoms share a mode's energy equally.", "known_error": "They weren't checked against measurements. In four cells of various glasses, VASP's wavenumbers agreed within about 5 cm⁻¹ (root mean square). So small a cell describes the lowest band poorly, and overstates a localised mode's participation ratio.", "columns": ["per cent of the modes", "their mean diffusivity in mm²/s", "per cent of the conductivity at 300 K", "their mean participation ratio at Γ"], "by_wavenumber_per_cm": {"0 to 100": [0.8, 3.191, 8.8, null], "100 to 200": [6.6, 1.07, 22.7, 0.33], "200 to 300": [11.5, 0.761, 26.1, 0.38], "300 to 400": [13.1, 0.596, 20.9, 0.39], "400 to 500": [11.6, 0.429, 11.7, 0.4], "500 to 600": [10.0, 0.263, 5.2, 0.36], "600 to 700": [10.4, 0.15, 2.5, 0.26], "700 to 800": [8.9, 0.106, 1.2, 0.2], "800 to 900": [7.1, 0.072, 0.5, 0.15], "900 to 1000": [4.9, 0.054, 0.2, 0.12], "1000 to 1100": [4.0, 0.037, 0.1, 0.09], "1100 to 1200": [2.8, 0.021, 0.0, 0.07], "1200 to 1300": [2.4, 0.016, 0.0, 0.07], "1300 to 1400": [2.4, 0.015, 0.0, 0.06], "1400 to 1500": [2.0, 0.017, 0.0, 0.06], "1500 to 1600": [1.0, 0.002, 0.0, 0.03], "1800 to 1900": [0.1, 0.0, 0.0, 0.02], "2100 to 2200": [0.1, 0.0, 0.0, 0.02]}}, "notes_on_the_results": {"remarks": ["3 of the 6 melts ended with crystallites or stacked layers, and are left out."]}, "run_times": ["r²SCAN+rVV10 relaxation, perturbation theory and Allen–Feldman sums in our DFT code, 3 runs (100 atoms): 372 to 425 s each on 16 vCPUs (AMD EPYC)."]}